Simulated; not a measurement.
{"reaction": "[TaO(OH)₃(H₂O)₂] + C₄H₆O₄ ⇌ [TaO(C₄H₅O₄)(OH)₂(H₂O)₂] + H₂O", "what": "Exchange of hydroxide, oxide or water for C₄H₆O₄, to give Ta(V) with 1 × succinate, at a net charge of 0", "ligand": {"name": "succinate", "as_a_neutral_molecule": "C₄H₆O₄", "SMILES_without_its_movable_protons,_and_with_its_donors_numbered": "[O-:1]C(=[O:2])CCC([O-:3])=[O:4]"}, "about": "An equilibrium in water at 25 °C and infinite dilution, of the sort that decides what wet etches, cleans and polishes dissolve and keep in solution. A complex here has one central atom, and is given in its lowest form found, with whatever number of bound waters that has. Ions and ligands are crossed to fill series, so many of these species would really precipitate, polymerise or react further, or form too slowly to be seen, and none of that is considered.", "series": ["Exchange of hydroxide, oxide or water for C₄H₆O₄, to give M(V) with 1 × succinate, at a net charge of 0", "Exchange of hydroxide, oxide or water for L, with a charge of 0, to give Ta(V) with 1 × L, at a net charge of 0", "Exchange of hydroxide, oxide or water for C₄H₆O₄, to give Ta(V) with n × succinate, at a net charge of 0", "Exchange of hydroxide, oxide or water for C₄H₆O₄, to give Ta(V) with 1 × succinate, at a net charge of q"], "method": {"solvent": "There are two models of the water, both inside a continuum. The fuller one gives each solute 12 explicit outer waters, beyond any that are bound to its centre. The other has no outer waters. The continuum has no hydrogen bonds, and hydrates small or highly charged ions too weakly, so without outer waters a reaction that neutralises charge is often too favourable by many powers of ten.", "structures": "The learned potential OrbMol-v2, with a cheap continuum and corrections from DFT, searched the number of bound waters, the donors, the protons' places, the shape and the conformation. The lowest forms were then relaxed in B3LYP-D4 by PySCF, in C-PCM water with SMD's radii, with def2-SVP on H to F, def2-TZVP on heavier atoms (less the main groups' f functions), and diffuse functions on N, chalcogens and halogens. They were ranked by their free energy in ωB97M-V, the main method, less 8 kJ/mol for each bound water, which is our estimate of its gain from outer waters. The lowest was given outer waters, as were any close second and any likely form with one or two more bound waters, which may last only among outer ones. The lowest of those was then taken, by that method and the potential's vibrations, or by DFT's own where those were in doubt. It's used in every method. The model with no outer waters uses the form from which that cluster was begun, which needn't be its own lowest. Except under its clusters, a species is described below as it is with no outer waters.", "outer_waters": "The learned potential searched about 250 arrangements of the outer waters on that form, and B3LYP-D4 relaxed the whole of the likeliest cluster in which the solute keeps its protons and ligands. Its vibrations are from one-sided differences of DFT's forces, less the potential's estimate of their anharmonic error. A solute X has the chemical potential of X(H₂O)₁₂, less that of (H₂O)₁₂ at a twelfth of the liquid's concentration. One minimum so stands for the liquid's many arrangements. Bound waters may come off as it relaxes, which leaves more than 12 outer ones, and those further ones are subtracted at water's own chemical potential. The solute's conformation isn't searched again among the waters, so it may keep an inner hydrogen bond that they would really open. A free ligand, or an ion with only water's ligands, usually has the mean of two or three independent searches. Any CCSD(T) value with outer waters is ωB97M-V's, plus what CCSD(T) changes in the reaction without them, in which each proton is for this counted as H₃O⁺ less H₂O. There is none if a species has another form among the waters.", "free_energies": "All methods share the terms for nuclear motion: a rigid rotor with B3LYP-D4's unscaled harmonic vibrations, from differences of its forces, with Grimme's free-rotor entropy for modes under about 100 cm⁻¹. Small imaginary wavenumbers, which waters' nearly free turns often give, count as real. The terms include the spin's multiplicity and the symmetry number, which for a complex and its clusters is that of its donors on the nearest ideal polyhedron, halved if it's chiral and its ligand isn't. A linear complex has the whole molecule's, if that is larger. Other forms, conformers and orbital degeneracy aren't counted. Solutes are at 1 mol/L, and water is the pure liquid.", "stand_ins": "So it searched again, with a closed-shell element standing in for the centre, for the outer waters of [TaO(OH)₃(H₂O)₂], and for the outer waters of [TaO(C₄H₅O₄)(OH)₂(H₂O)₂]. DFT relaxed both results with the real element, and the second was taken if it was clearly lower or a new form.", "energies": "Final energies are single points by PySCF, in the def2-TZVPD basis with density fitting, in SMD's continuum of water at 25 °C, with SMD18's radii for Br and I and at least 2 Å for each metal. Elements past Kr have def2's scalar-relativistic core potentials, and there is no other relativity, no spin–orbit coupling and no counterpoise correction. The second continuum is C-PCM, with 1.2 times the van der Waals radii (1.32 Å for H, and at least 2.4 Å for metals) and no surface tensions. The values in a vacuum are on the same structures. There most ions with two or more negative charges don't bind their last electrons, which only the basis holds in. CCSD(T) is a composite estimate of its basis limit in a vacuum, with ωB97M-V's solvation energy added: Hartree–Fock in quadruple zeta, MP2's correlation extrapolated from triple and quadruple zeta (both by PySCF), and Psi4's DLPNO-CCSD(T) less its local MP2 in triple zeta, with its normal cut-offs, but for a tight one on pairs and looser ones on triples. The bases are jun-cc-pV(n+d)Z for H, B to F and Al to Cl, cc-pwCVnZ for the d block, and aug-cc-pwCVnZ less its highest diffuse shell for the heavier p block, with core potentials from Cu on. The d block's outer cores and the heavier p block's d shells are correlated, and other cores are frozen. On 14 small reactions of ours, the local approximation was 0.014 eV (0.6% of their mean size) from canonical CCSD(T) on average, and at most 0.04 eV (3%), and bound every complex a little too weakly. The local approximation can err more for a metal's oxo ions than for other species. On seven such reactions it was within 0.04 eV of canonical CCSD(T) for four, and off by 1.0, 2.2 and 2.3 powers of ten for the rest, the last being for HMnO₄'s pKa with no outer waters, which it puts at −2.0 against the canonical −4.3 (about 50% off).", "water": "With outer waters, a water molecule's chemical potential is the step from (H₂O)₁₂ to (H₂O)₁₃, by the means of about 16 searches of each. Without them, it's that of one molecule in the continuum, at 55.34 mol/L.", "properties": "Charges, spins and Wiberg's bond orders are of ωB97M-V's orbitals in SMD, in intrinsic atomic orbitals that are built on the free atoms' Hartree–Fock orbitals. The frontier levels are that calculation's too, where the lowest empty one is often a diffuse state, and the dipole is about the centre of mass.", "tests": "Of 464 species that were searched again with twice the starts, 13 came out over 14 kJ/mol lower with outer waters, which is 2.5 powers of ten in a constant, and 13 as much higher. The largest fall was 25 kJ/mol. Of 925 searches of outer waters on ions that had several, 1 ended over 25 kJ/mol above their middle one, or the lower of two. Such a stray is left out, but wouldn't be noticed in a complex with a ligand, which nearly always has only one. In 189 reactions with no outer waters, ωB97M-V/def2-QZVPPD was 2.9 kJ/mol from the main method on average (4.2% of their free energies' mean size). In 189 reactions with no outer waters, ωB97M-V by Psi4 was 0.9 kJ/mol from the main method on average (1.3% of their free energies' mean size).", "runs": "The runs below include those on rival forms, whose warnings needn't apply to the forms that are used."}, "results": [{"model": "with 12 outer waters", "equation": "[TaO(OH)₃(H₂O)₂] + C₄H₆O₄ ⇌ [TaO(C₄H₅O₄)(OH)₂(H₂O)₂] + H₂O", "known_error": "We found too few measured constants of this sort to check it. As a rough guide, this is the check of our binding constants. Against 553 binding constants that were measured, or follow from measured constants, ωB97M-V's values with 12 outer waters were 2.5 powers of ten off on average (50% of their mean size), with a mean error of +1.8.", "scatter": "Independent searches of one solute's outer waters scatter by about 6 kJ/mol, which here is a standard deviation of about 1.4 in the value.", "log₁₀ K of exchange": {"ωB97M-V": 1.9, "PBE0-D3(BJ)": 2.6, "r²SCAN-D4": 1.8, "CCSD(T)": 1.1}, "agreement": "The 4 methods agree in sign, and span 1.5, or 79% of ωB97M-V's value. They share the structures and the model of the water, whose errors aren't in that spread."}, {"model": "with no outer waters", "equation": "[TaO(OH)₃(H₂O)₂] + C₄H₆O₄ ⇌ [TaO(C₄H₅O₄)(OH)₂(H₂O)₂] + H₂O", "known_error": "We found too few measured constants of this sort to check it. As a rough guide, this is the check of our binding constants. Against 553 binding constants that were measured, or follow from measured constants, ωB97M-V's values with no outer waters were 9.3 powers of ten off on average (185% of their mean size), with a mean error of +9.3.", "log₁₀ K of exchange": {"ωB97M-V": 3.9, "PBE0-D3(BJ)": 4.5, "r²SCAN-D4": 4.3, "LC-ωPBE-D3(BJ)": 4.2, "CCSD(T)": 3.0}, "agreement": "The 5 methods agree in sign, and span 1.5, or 38% of ωB97M-V's value. They share the structures and the model of the water, whose errors aren't in that spread.", "in_another_continuum": {"ωB97M-V in C-PCM": 4.5}}], "free_energy's_parts_kJ_per_mol": {"ωB97M-V energy in a vacuum": -131.1, "ωB97M-V SMD solvation": 82.7, "B3LYP-D4 nuclear motion, with spin and symmetry": 26.3, "total with no outer waters": -22.1, "ωB97M-V change to the model with outer waters": 11.1, "total with 12 outer waters": -11.0}, "species": [{"species": "[TaO(OH)₃(H₂O)₂]", "spin": "singlet", "coordination_number": 6, "shape": "distorted octahedral", "opposite_each_other": ["H₂O and O", "H₂O and OH", "OH and OH"], "bonds_to_the_centre": [{"donor": "O", "B3LYP-D4_lengths_Å": [1.771], "ωB97M-V_bond_orders": [1.7]}, {"donor": "OH", "B3LYP-D4_lengths_Å": [1.96, 1.98, 1.981], "ωB97M-V_bond_orders": [0.83, 0.78, 0.77]}, {"donor": "H₂O", "B3LYP-D4_lengths_Å": [2.268, 2.445], "ωB97M-V_bond_orders": [0.3, 0.19]}], "ωB97M-V_charges_e": {"Ta": 1.89, "OH, on average": -0.46, "H₂O, on average": 0.16, "O": -0.81}, "most_positive_proton": {"on": "O", "ωB97M-V_charge_e": 0.441, "B3LYP-D4_bond_length_Å": 0.971}, "ωB97M-V_levels_eV": {"highest filled": -10.552, "lowest empty": 0.612}, "ωB97M-V_dipole_D": 18.75, "ωB97M-V_SMD_solvation_energy_kJ_per_mol": -246.6, "CCSD_T1_diagnostic": 0.0189, "B3LYP-D4_zero_point_energy_kJ_per_mol": 237.2, "symmetry_number": 1, "searched": {"relaxations by the learned potential": 264, "constitutions ranked by DFT": 14, "forms that DFT began to relax": 7}, "other_forms": [{"form": "[Ta(OH)₅(H₂O)]", "spin": "singlet", "shape": "octahedral", "donors": {"OH": 5, "H₂O": 1}, "free_energy_above_it_with_no_outer_waters_kJ_per_mol": {"ωB97M-V": -6.3, "PBE0-D3(BJ)": -4.6, "r²SCAN-D4": -7.1, "LC-ωPBE-D3(BJ)": -8.1}}, {"form": "[Ta(OH)₅]", "spin": "singlet", "shape": "trigonal bipyramidal", "donors": {"OH": 5}, "free_energy_above_it_with_no_outer_waters_kJ_per_mol": {"ωB97M-V": 4.1, "PBE0-D3(BJ)": -0.4, "r²SCAN-D4": 3.8, "LC-ωPBE-D3(BJ)": -0.5}}], "forms_compared_with_outer_waters": {"about": "Each is from its own search, and as DFT left it. Their free energies are by ωB97M-V and the learned potential's vibrations, and are unsure by about 10 kJ/mol. ", "forms": [{"form": "[TaO(OH)₃(H₂O)₂]", "spin": "singlet", "shape": "octahedral", "donors": {"OH": 3, "H₂O": 2, "O": 1}, "free_energy_kJ_per_mol": 0}, {"form": "[Ta(OH)₅(H₂O)]", "spin": "singlet", "shape": "octahedral", "donors": {"OH": 5, "H₂O": 1}, "free_energy_kJ_per_mol": 1}]}, "its_clusters_with_outer_waters": [{"hydrogen_bonds_given_to_the_outer_waters": 6, "hydrogen_bonds_taken_from_them": 4, "ωB97M-V_charge_on_them_e": 0.1, "B3LYP-D4_bonds_to_the_centre_Å": {"O": [1.796], "OH": [1.96, 1.962, 2.007], "H₂O": [2.196, 2.381]}, "ωB97M-V_chemical_potential_less_that_with_no_outer_waters_kJ_per_mol": -24.8}, {"hydrogen_bonds_given_to_the_outer_waters": 7, "hydrogen_bonds_taken_from_them": 6, "ωB97M-V_charge_on_them_e": 0.1, "B3LYP-D4_bonds_to_the_centre_Å": {"O": [1.787], "OH": [1.928, 1.988, 2.009], "H₂O": [2.242, 2.423]}, "ωB97M-V_chemical_potential_less_that_with_no_outer_waters_kJ_per_mol": -14.5}]}, {"species": "C₄H₆O₄", "spin": "singlet", "the_ligands'_movable_protons_are_on": {"carboxyl O": 2}, "most_positive_proton": {"on": "O", "ωB97M-V_charge_e": 0.429, "B3LYP-D4_bond_length_Å": 0.976}, "ωB97M-V_most_negative_donor's_charge_e": -0.6, "ωB97M-V_levels_eV": {"highest filled": -10.773, "lowest empty": 0.9}, "ωB97M-V_dipole_D": 3.19, "ωB97M-V_SMD_solvation_energy_kJ_per_mol": -56.7, "CCSD_T1_diagnostic": 0.015, "B3LYP-D4_zero_point_energy_kJ_per_mol": 275.1, "symmetry_number": 2, "searched": {"relaxations by the learned potential": 176, "constitutions ranked by DFT": 1, "forms that DFT began to relax": 4}, "its_clusters_with_outer_waters": [{"hydrogen_bonds_given_to_the_outer_waters": 2, "hydrogen_bonds_taken_from_them": 4, "ωB97M-V_charge_on_them_e": 0.07, "ωB97M-V_chemical_potential_less_that_with_no_outer_waters_kJ_per_mol": -1.2}, {"hydrogen_bonds_given_to_the_outer_waters": 2, "hydrogen_bonds_taken_from_them": 5, "ωB97M-V_charge_on_them_e": 0.02, "ωB97M-V_chemical_potential_less_that_with_no_outer_waters_kJ_per_mol": -5.1}, {"hydrogen_bonds_given_to_the_outer_waters": 2, "hydrogen_bonds_taken_from_them": 3, "ωB97M-V_charge_on_them_e": 0.12, "ωB97M-V_chemical_potential_less_that_with_no_outer_waters_kJ_per_mol": -4.9}]}, {"species": "[TaO(C₄H₅O₄)(OH)₂(H₂O)₂]", "spin": "singlet", "coordination_number": 6, "shape": "distorted octahedral", "opposite_each_other": ["H₂O and O", "H₂O and OH", "OH and carboxyl O of C₄H₅O₄"], "bonds_to_the_centre": [{"donor": "carboxyl O of C₄H₅O₄", "B3LYP-D4_lengths_Å": [2.082], "ωB97M-V_bond_orders": [0.51]}, {"donor": "O", "B3LYP-D4_lengths_Å": [1.765], "ωB97M-V_bond_orders": [1.74]}, {"donor": "OH", "B3LYP-D4_lengths_Å": [1.95, 1.952], "ωB97M-V_bond_orders": [0.87, 0.85]}, {"donor": "H₂O", "B3LYP-D4_lengths_Å": [2.217, 2.395], "ωB97M-V_bond_orders": [0.35, 0.21]}], "ωB97M-V_charges_e": {"Ta": 1.9, "C₄H₅O₄": -0.48, "OH, on average": -0.42, "O": -0.78, "H₂O, on average": 0.11}, "the_ligands'_movable_protons_are_on": {"carboxyl O": 1}, "most_positive_proton": {"on": "O", "ωB97M-V_charge_e": 0.437, "B3LYP-D4_bond_length_Å": 0.971}, "ωB97M-V_levels_eV": {"highest filled": -10.728, "lowest empty": 0.713}, "ωB97M-V_dipole_D": 13.68, "ωB97M-V_SMD_solvation_energy_kJ_per_mol": -189.9, "CCSD_T1_diagnostic": 0.0179, "B3LYP-D4_zero_point_energy_kJ_per_mol": 456.0, "symmetry_number": 0.5, "searched": {"relaxations by the learned potential": 220, "constitutions ranked by DFT": 32, "forms that DFT began to relax": 9}, "other_forms": [{"form": "[Ta(C₄H₄O₄)(OH)₃(H₂O)]", "spin": "singlet", "shape": "octahedral", "donors": {"carboxyl O of C₄H₄O₄": 2, "OH": 3, "H₂O": 1}, "free_energy_above_it_with_no_outer_waters_kJ_per_mol": {"ωB97M-V": 0.1, "PBE0-D3(BJ)": 3.6, "r²SCAN-D4": 5.1, "LC-ωPBE-D3(BJ)": -3.2}}, {"form": "[Ta(C₄H₅O₄)(OH)₄]", "spin": "singlet", "shape": "octahedral", "donors": {"carboxyl O of C₄H₅O₄": 2, "OH": 4}, "the_ligands'_movable_protons_are_on": {"carboxyl O": 1}, "free_energy_above_it_with_no_outer_waters_kJ_per_mol": {"ωB97M-V": 1.7, "PBE0-D3(BJ)": 6.1, "r²SCAN-D4": 4.5, "LC-ωPBE-D3(BJ)": 0.4}}], "B3LYP-D4_harmonic_wavenumbers_cm⁻¹": "13 45 71 78 100 120 130 143 150 188 196 217 220 234 243 255 261 269 294 300 318 349 352 403 451 493 511 556 564 593 598 618 644 655 677 684 703 750 840 884 893 958 996 1023 1073 1164 1195 1242 1297 1347 1379 1395 1412 1426 1568 1597 1630 1724 2974 3060 3069 3110 3127 3534 3692 3786 3798 3802 3803", "B3LYP-D4_atoms_Å": "Ta 0.000 0.000 0.000; O 0.539 0.543 1.937; C 0.017 1.051 3.006; O -1.192 0.944 3.279; C 0.961 1.768 3.945; C 2.207 2.340 3.284; C 1.914 3.354 2.211; O 0.794 3.698 1.859; O 3.014 3.859 1.659; H 1.266 1.030 4.705; H 0.389 2.544 4.473; H 2.849 2.829 4.034; H 2.826 1.551 2.828; O -1.140 -0.102 -1.582; O 1.602 0.822 -0.749; O 0.542 -1.679 0.067; O -0.755 2.273 0.038; O -1.911 -0.250 1.096; H 2.772 4.508 0.970; H -0.276 2.841 0.680; H -1.854 0.195 2.000; H -1.699 2.404 0.221; H -1.665 0.663 -1.862; H 1.614 1.771 -0.949; H -2.723 0.051 0.656", "its_clusters_with_outer_waters": [{"hydrogen_bonds_given_to_the_outer_waters": 5, "hydrogen_bonds_taken_from_them": 5, "ωB97M-V_charge_on_them_e": 0.18, "B3LYP-D4_bonds_to_the_centre_Å": {"carboxyl O of C₄H₅O₄": [2.086], "O": [1.785], "OH": [1.934, 1.935], "H₂O": [2.214, 2.358]}, "ωB97M-V_chemical_potential_less_that_with_no_outer_waters_kJ_per_mol": -21.3}], "the_first_cluster's_B3LYP-D4_atoms_Å": "Ta 0.000 0.000 0.000; O 0.089 0.411 2.043; C -0.582 1.008 2.977; O -1.809 1.203 2.899; C 0.210 1.435 4.193; C 1.565 2.058 3.860; C 1.452 3.261 2.960; O 0.395 3.556 2.393; O 2.553 3.952 2.806; H 0.376 0.530 4.800; H -0.410 2.120 4.786; H 2.094 2.355 4.778; H 2.224 1.338 3.348; O -0.547 0.240 -1.839; O 1.875 0.394 -0.270; O -0.009 -1.783 0.097; O -0.280 2.341 0.028; O -2.153 0.125 0.503; H 2.428 4.701 2.114; H -0.173 2.752 0.912; H -2.285 0.572 1.381; H -1.161 2.656 -0.321; H -0.436 1.065 -2.384; H 2.125 1.051 -0.969; H -2.839 0.436 -0.146; O -1.078 4.649 -2.558; H -1.544 5.320 -3.078; H -1.745 4.270 -1.937; O 2.392 2.129 -2.380; H 1.602 1.991 -2.940; H 2.215 3.008 -1.983; O -2.656 3.245 -0.817; H -2.954 3.419 0.111; H -3.161 2.459 -1.121; O 2.316 5.790 1.003; H 1.664 6.454 1.277; H 1.912 5.344 0.211; O -2.630 -0.952 -2.979; H -1.814 -0.536 -2.589; H -2.621 -1.837 -2.553; O 1.290 4.380 -1.076; H 0.821 3.637 -0.635; H 0.592 4.734 -1.668; O -1.994 -3.157 -1.327; H -1.305 -2.687 -0.798; H -2.666 -3.417 -0.680; O -1.091 5.688 1.515; H -0.390 5.051 1.774; H -0.989 5.785 0.556; O -3.907 0.840 -1.403; H -4.847 0.672 -1.241; H -3.602 0.155 -2.057; O -3.061 3.704 1.852; H -2.399 4.434 1.824; H -2.593 2.951 2.259; O -2.102 0.831 -5.143; H -2.389 0.125 -4.527; H -2.910 1.325 -5.348; O -0.228 2.214 -3.610; H -0.895 1.830 -4.225; H -0.564 3.099 -3.344"}], "run_times": ["a search by a learned potential (OrbMol-v2, with a cheap continuum), with single points by B3LYP-D4 in C-PCM water in PySCF, 3 runs (3 to 14 atoms): 18 to 159 s each on 8 vCPUs (AMD EPYC, Intel Xeon).", "relaxation of the likeliest forms by B3LYP-D4 in C-PCM water, in PySCF, 2 runs (14 to 25 atoms): 387 to 827 s each on 8 vCPUs (AMD EPYC).", "a search by a learned potential (OrbMol-v2, with a cheap continuum), with single points and forces by B3LYP-D4 in C-PCM water in PySCF (20 atoms): 181 s on 8 vCPUs (AMD EPYC).", "relaxation of the likeliest forms by B3LYP-D4 in C-PCM water, in PySCF, 3 runs (3 to 14 atoms): 17 to 159 s each on 4 vCPUs (AMD EPYC, Intel Xeon).", "vibrations by B3LYP-D4 in C-PCM water, in PySCF, 3 runs (3 to 14 atoms): 5 to 285 s each on 4 vCPUs (AMD EPYC, Intel Xeon).", "def2-TZVPD single points in PySCF, in four functionals in SMD water, and in ωB97M-V also in C-PCM and a vacuum, 12 runs (3 to 22 atoms): 11 to 1,154 s each on 4 vCPUs (AMD EPYC, Intel Xeon).", "vibrations by B3LYP-D4 in C-PCM water, in PySCF, 5 runs (14 to 25 atoms): 143 to 1,264 s each on 16 vCPUs (AMD EPYC).", "a search for forms with more bound waters by a learned potential (OrbMol-v2, with a cheap continuum), with single points by B3LYP-D4 in C-PCM water in PySCF, 2 runs (17 to 28 atoms): 41 to 114 s each on 8 vCPUs (AMD EPYC, Intel Xeon).", "a search of outer waters by a learned potential (OrbMol-v2, with a cheap continuum), 8 runs (50 to 61 atoms): 566 to 1,394 s each on 32 vCPUs (AMD EPYC, Intel Xeon).", "relaxation with outer waters by B3LYP-D4 in C-PCM water, in PySCF, 11 runs (50 atoms): 409 to 903 s each on 16 vCPUs (AMD EPYC, Intel Xeon).", "a search of outer waters by a learned potential (OrbMol-v2, with a cheap continuum), with a closed-shell stand-in for the centre, 5 runs (50 to 61 atoms): 758 to 1,591 s each on 32 vCPUs (AMD EPYC, Intel Xeon).", "def2-TZVPD single points in PySCF, in three functionals in SMD water, 7 runs (50 atoms): 849 to 1,145 s each on 16 vCPUs (AMD EPYC, Intel Xeon).", "vibrations with outer waters by B3LYP-D4 in C-PCM water, in PySCF, 13 runs (50 to 61 atoms): 1,097 to 7,649 s each on 32 vCPUs (AMD EPYC, Intel Xeon).", "a search by a learned potential (OrbMol-v2, with a cheap continuum), with single points and forces by B3LYP-D4 in C-PCM water in PySCF (28 atoms): 747 s on 16 vCPUs (AMD EPYC).", "def2-TZVPD single points in PySCF, in four functionals in SMD water, and in ωB97M-V also in C-PCM and a vacuum, 2 runs (25 atoms): 653 to 967 s each on 8 vCPUs (AMD EPYC, Intel Xeon).", "relaxation with outer waters by B3LYP-D4 in C-PCM water, in PySCF, 2 runs (61 atoms): 947 to 1,148 s each on 32 vCPUs (AMD EPYC, Intel Xeon).", "def2-TZVPD single points in PySCF, in three functionals in SMD water (61 atoms): 1,316 s on 32 vCPUs (Intel Xeon)."]}